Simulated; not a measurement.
{"property": "capture of carriers at a defect's level", "host": "rutile GeO₂", "formula": "GeO2", "space_group": "P4_2/mnm", "defect": "Rh on a site of Ge", "symbol": "Rh_Ge", "level": "(+1/0)", "series": ["Capture at the levels of Rh_Ge in rutile GeO₂", "Capture at the (+1/0) level of Rh_Ge in rutile GeO₂, alone and with a neighbouring defect", "Capture at the (+1/0) level of defects on a site of Ge in rutile GeO₂", "Capture at the (+1/0) level of Rh on a cation's site, in several hosts"], "method": "Every value is calculated by DFT, and not measured, in our plane-wave PAW DFT code. Each is under its method's name: the screened hybrid HSE06; DD-r²SCAN, which is r²SCAN with a share of 1/ε∞ = 0.249 of unscreened exact exchange; the middle-range hybrid HISS; or plain r²SCAN, whose gap is too narrow. The cell has 144 sites, on r²SCAN's lattice, with one mean-value k-point and smooth cutoffs centred on 510 eV (HSE06 and HISS) and 540 eV (DD-r²SCAN and r²SCAN). Each charge's start came from a search of many sites, shapes and spins in r²SCAN and HSE06. HSE06 relaxed those starts. To find two states that a downhill path joins, one charge's structure is then given the other charge and relaxed. Each method relaxed both states at those spins, and followed each along the line through the minima, with closed shells kept unpolarised. Lower electronic states were searched for at both minima's structures, and not at the other points. The points take a looser SCF tolerance than the default, which moved a test's energy by under 0.2 meV. Where the carrier leaves its orbital on the defect, the difference of the two curves is extended as a straight line. Levels have Kumagai and Oba's correction (Phys. Rev. B 89, 195205), and count from that method's own band edges. The ions beyond the cell are added, as a second vibration that a point charge displaces, to the relaxation energies, Huang–Rhys factors, light, barriers and cross-sections. Cross-sections follow Alkauskas, Yan and Van de Walle (Phys. Rev. B 90, 075202), on each method's anharmonic curves. All take HSE06's electron–phonon coupling with the bands within 26 meV of the edge, uncorrected for the cell's charge, and a point charge's Sommerfeld factor at HSE06's harmonic mean mass. That analysis is by our own code. There is no spin–orbit coupling, dispersion term, vibrational entropy or narrowing of the gap by vibrations.", "lab_check": {"result": "This kind missed most of the marks that were set before it was compared with measurements. Only its levels passed. The figures are HSE06's, mostly for Si, Ge and GaN, and no gate oxide or silicon nitride was checked.", "levels": "Passed in HSE06 and DD-r²SCAN, and missed in the other two. 55 of 57 were found, and missed by 0.13 eV on average (10% of the gap), and by up to 0.67. DD-r²SCAN's missed by 0.13, HISS's by 0.18 and r²SCAN's by 0.28. Differences within a host missed by 0.14 eV, which is 90% of their mean size, though those over 0.2 eV had the right sign in 93% of pairs. The only three in oxides (Ga₂O₃ and ZnO) were all about 0.4 eV too shallow (34 to 71% of their depth). HSE06's gaps of GaN and AlN are 8% too narrow, and the other hybrids' 5 to 16% too wide. Oxides' gaps may be further off.", "relaxation_energies": "Missed. 20 were too large by 0.17 eV on average (53% of the measured mean), as an offset and not a factor, and the other hybrids' were larger still. In GaN about 0.07 eV of that comes from how the measured ones are defined. Changes within a host were good to 28%, and those over 0.1 eV had the right sign in 96% of pairs. Ten phonon energies were 37% too low, largely as they leave out the ions beyond the cell.", "light": "Missed. All 16 energies were too low, by 0.45 eV on average (17%; DD-r²SCAN's missed by 12% and HISS's by 11%) and by up to 1.3 in ZnO, though changes over 0.2 eV within a host all had the right sign. Ten widths in GaN were within 11% on average, but their order was unreliable.", "cross_sections": "Missed badly. 30 of 44 got a value. The 16 that release under three times their relaxation energy were off by a median factor of 10, and by up to 10⁵. The other 14 were off by a median factor of about 6,000, and by up to 10¹⁰ or more, nearly all too low, as were all 7 at attractive centres.", "barriers": "Missed. The cross-sections' own had a value for only 11, which missed by 0.02 eV on average, or as much as their size. Of the 16 classical barriers on the curves, 8 were under 0.1 eV, and the rest were 0.12 to 2.3 eV. So a high barrier or a small cross-section here doesn't show that the real capture is slow."}, "known_error": "A random sample, of 69 levels of 25 defects, was repeated in HSE06 in a cell about twice as large, at one k-point. In gaps over 2 eV the levels moved by 0.3% of the gap on average, the relaxation energies by 1.5% of their mean and the barriers by 5% of theirs. In narrower gaps those were 1.3%, 7% and 27%, the last mostly in a few cases. Cross-sections typically moved under twofold, but at worst by over 10⁵ (in Ge). By the later, fuller set of those repeats, about one in nine distances between the minima, and one in seven Huang–Rhys factors, moved by 10% or more. Searching 26 crossings in all coordinates changed their barriers by about 20% of their mean, and lowered 5 by over 0.1 eV. In a small cell, VASP's HSE06 repeated 172 sums of the two relaxation energies to 0.3% of their mean in the wider gaps, and to 0.5% in the narrower. In one more it ended in another electronic state, and was 55% higher. A barrier that rests on an extended curve is rough. Searching 47 defects again, with three times the random moves, found a state that was over 0.1 eV lower at 5 of their 154 stable charges (3%), all in oxides.", "definitions": "Q is the mass-weighted distance along the straight line from the higher charge's minimum (x = 0) to the lower's (x = 1). A charge's relaxation energy is its energy at the other's structure above its own minimum. Its phonon energy is from the cell's curvature along Q about that minimum, and its Huang–Rhys factor counts the phonons in its relaxation. A barrier on the curves is the least classical energy at which the two states meet, with the carrier at its band's edge. Tunnelling or a crossing off the line can make a real activation energy far lower, and a repulsive centre's field adds to it. Marcus's is (released − λ)²/4λ, for the mean relaxation energy λ, where the two are within twofold. A capture is inverted if it releases more than the final charge's relaxation energy. Light's energies are vertical ones, between the level and that band's edge. They're given where they lie in the gap and both charges keep the carrier on the defect, and don't show that it glows. A width is at half height, for a Gaussian. It takes one vibration along the line for all those in the cell, and so is narrower than they would give wherever soft and stiff ones both take part. A cross-section is for direct capture by many phonons alone, into one final structure, and is the coefficient over √(3kT/m), with the density-of-states mass. It leaves out capture through excited or hydrogen-like states, other vibrations, Auger capture and light, so a real one can be far larger. The carrier is taken to be in its band, though many oxides trap holes by themselves. A host's atom between the sites, with an empty site beside it, has sometimes just swung aside by about 1 Å, with its bonds whole. A small v is a vacancy.", "band_gap_eV": {"HSE06": 3.77, "DD-r²SCAN": 5.0, "HISS": 5.04, "r²SCAN": 2.5}, "level_above_valence_band_eV": {"HSE06": 0.68, "DD-r²SCAN": 1.12, "HISS": 0.87, "r²SCAN": 0.24}, "distance_between_the_minima_u½Å": {"HSE06": 0.87, "DD-r²SCAN": 0.89, "HISS": 0.9, "r²SCAN": 0.8}, "longest_move_of_an_atom_Å": {"HSE06": 0.04, "DD-r²SCAN": 0.04, "HISS": 0.04, "r²SCAN": 0.03}, "part_of_each_relaxation_energy_from_ions_beyond_the_cell_eV": 0.32, "states": [{"charge": 1, "net_spin_μB": 2, "structure_in_HSE06": "One Rh lies on a 6-fold site of Ge, with 6 O at 1.91 to 1.92 Å.", "relaxation_energy_eV": {"HSE06": 0.68, "DD-r²SCAN": 0.71, "HISS": 0.75, "r²SCAN": 0.59}, "phonon_energy_meV": {"HSE06": 63, "DD-r²SCAN": 64, "HISS": 66, "r²SCAN": 60}, "Huang_Rhys_factor": {"HSE06": 9.2, "DD-r²SCAN": 9.6, "HISS": 10.0, "r²SCAN": 8.0}}, {"charge": 0, "net_spin_μB": 1, "structure_in_HSE06": "One Rh lies on a 6-fold site of Ge, with 6 O at 1.93 to 1.95 Å.", "relaxation_energy_eV": {"HSE06": 0.7, "DD-r²SCAN": 0.73, "HISS": 0.77, "r²SCAN": 0.62}, "phonon_energy_meV": {"HSE06": 65, "DD-r²SCAN": 66, "HISS": 68, "r²SCAN": 62}, "Huang_Rhys_factor": {"HSE06": 9.3, "DD-r²SCAN": 9.8, "HISS": 10.0, "r²SCAN": 8.3}}], "electron_capture": {"reaction": "Rh_Ge(+1) + e⁻ → Rh_Ge(0)", "centre": "attractive", "energy_released_eV": {"HSE06": 3.09, "DD-r²SCAN": 3.88, "HISS": 4.17, "r²SCAN": 2.26}, "barrier_on_the_curves_eV": {"DD-r²SCAN": "over 2.5", "HISS": "over 2.5"}, "Marcus's_barrier_eV": {"HSE06": 2.11, "DD-r²SCAN": "over 2.5", "HISS": "over 2.5", "r²SCAN": 1.14}, "emitted_light_eV": {"HSE06": 2.4, "DD-r²SCAN": 3.15, "HISS": 3.4, "r²SCAN": 1.64}, "its_width_at_0_K_eV": {"HSE06": 0.55, "DD-r²SCAN": 0.56, "HISS": 0.58, "r²SCAN": 0.52}, "absorbed_light_that_frees_the_carrier_eV": {"HSE06": 3.77, "DD-r²SCAN": 4.59, "HISS": 4.92}, "doubts_on_the_cross_section": "In HSE06 the capture releases over three times its relaxation energy, where one vibration gives far too little, and other routes usually take over. The coupling along the line is very weak, as it is where symmetry forbids it, so other vibrations, or a band just past the edge, may carry the capture. An attractive centre often captures much faster through its hydrogen-like states.", "direct_multiphonon_cross_section_at_300_K_cm²": {"HSE06": "under 1e-24", "DD-r²SCAN": "under 1e-24", "HISS": "under 1e-24", "r²SCAN": "under 1e-24"}, "in_HSE06": {"coupling_eV_per_u½Å": 0.0, "coupling_taken_at": "Rh_Ge(0)", "Sommerfeld_factor_at_300_K": 6.5}}, "hole_capture": {"reaction": "Rh_Ge(0) + h⁺ → Rh_Ge(+1)", "centre": "neutral", "energy_released_eV": {"HSE06": 0.68, "DD-r²SCAN": 1.12, "HISS": 0.87, "r²SCAN": 0.24}, "barrier_on_the_curves_eV": {"HSE06": 0.0, "DD-r²SCAN": 0.06, "HISS": 0.01, "r²SCAN": 0.05}, "Marcus's_barrier_eV": {"HSE06": 0.0, "DD-r²SCAN": 0.05, "HISS": 0.0, "r²SCAN": 0.05}, "emitted_light_eV": {"DD-r²SCAN": 0.41, "HISS": 0.12}, "absorbed_light_that_frees_the_carrier_eV": {"HSE06": 1.38, "DD-r²SCAN": 1.85, "HISS": 1.64, "r²SCAN": 0.86}, "doubts_on_the_cross_section": "The coupling along the line is very weak, as it is where symmetry forbids it, so other vibrations, or a band just past the edge, may carry the capture.", "direct_multiphonon_cross_section_at_300_K_cm²": {"HSE06": 5.4e-20, "DD-r²SCAN": 2e-20, "HISS": 5.3e-20, "r²SCAN": 8.7e-21}, "its_range_among_the_hybrids_in_decades": 0.4, "in_HSE06": {"coupling_eV_per_u½Å": 0.0002, "coupling_taken_at": "Rh_Ge(+1)", "Sommerfeld_factor_at_300_K": 1.0, "coefficient_at_300_K_cm³_per_s": 5.6e-13, "cross_section_cm²": {"150 K": 8e-20, "450 K": 4.1e-20}, "its_activation_energy_near_300_K_eV": -0.02}}, "agreement_between_methods": {"the_level_lies": {"in the gap's lower half": "HSE06, DD-r²SCAN, HISS and r²SCAN"}, "the_lower_barrier_on_the_curves_is": {"the hole's": "HSE06, DD-r²SCAN, HISS and r²SCAN"}, "the_electron's_capture_is": {"inverted": "HSE06, DD-r²SCAN, HISS and r²SCAN"}, "the_hole's_capture_is": {"inverted": "HSE06, DD-r²SCAN and HISS", "not inverted": "r²SCAN"}, "range_of_λ_among_the_hybrids_as_percent_of_its_mean": 10}, "atoms_in_HSE06": {"orbital_that_takes_the_carrier": "By Löwdin's projections at x = 0.5 and one k-point, which can make like atoms differ, it has 48% on Rh1 (mostly d), 10% on O2 (mostly p), 10% on O1 (mostly p), 10% on O3 (mostly p) and 10% on O4 (mostly p), and 1% on the half of the atoms that is furthest from the defect.", "bonds_and_near_distances_that_change_most_Å_from_+1_to_0": ["Ge4–O1 1.948 → 1.892", "Ge3–O2 1.948 → 1.892", "Ge2–O3 1.948 → 1.892", "Ge1–O4 1.947 → 1.892", "O2–Rh1 1.913 → 1.953", "O1–Rh1 1.913 → 1.953"], "columns": "atom | place at x = 0, in Å from the defect's middle | move to x = 1, in Å | moments at x = 0 and 1, in μB | Bader charges likewise", "nearest_atoms": ["Rh1 | 0.00 0.00 0.00 | 0.00 0.00 0.00 | 1.06 0.68 | 1.98 1.81", "O1 | 0.86 -0.86 1.48 | 0.02 -0.02 0.03 | 0.15 0.03 | -1.10 -1.19", "O2 | 0.86 -0.86 -1.48 | 0.02 -0.02 -0.03 | 0.15 0.03 | -1.10 -1.19", "O3 | -0.86 0.86 1.48 | -0.02 0.02 0.03 | 0.15 0.03 | -1.10 -1.19", "O4 | -0.86 0.86 -1.48 | -0.01 0.01 -0.03 | 0.15 0.03 | -1.10 -1.19", "O5 | 1.36 1.36 0.00 | 0.01 0.01 0.00 | 0.10 0.08 | -1.14 -1.17", "O6 | -1.36 -1.36 0.00 | -0.01 -0.01 0.00 | 0.10 0.08 | -1.14 -1.17", "Ge1 | -2.23 2.23 -1.44 | 0.02 -0.02 0.00 | 0.00 0.00 | 2.63 2.63", "Ge2 | -2.23 2.23 1.44 | 0.02 -0.02 0.00 | 0.00 0.00 | 2.63 2.63", "Ge3 | 2.23 -2.23 -1.44 | -0.03 0.03 0.00 | 0.00 0.00 | 2.63 2.63", "Ge4 | 2.23 -2.23 1.44 | -0.03 0.03 0.00 | 0.00 0.00 | 2.63 2.63"]}, "curves_in_HSE06": {"columns": "x | Q in u½Å | the cell's energy in eV above its own minimum, of Rh_Ge(+1) | of Rh_Ge(0). Brackets mark a point that the curve leaves out, as one charge's electrons are changing their state there or before it, and a dash one that wasn't obtained.", "points": ["-2.70 | -2.34 | 2.602 | 5.044", "-1.98 | -1.72 | 1.401 | 3.291", "-1.30 | -1.13 | 0.601 | 1.963", "-0.63 | -0.55 | 0.140 | 0.988", "0.00 | 0.00 | 0.000 | 0.373", "0.25 | 0.22 | 0.022 | 0.210", "0.50 | 0.43 | 0.088 | 0.094", "0.75 | 0.65 | 0.198 | 0.023", "1.00 | 0.87 | 0.352 | 0.000", "1.61 | 1.40 | 0.910 | 0.141", "2.91 | 2.53 | – | 1.403", "3.60 | 3.12 | – | 2.603"]}, "host_crystal": {"primitive_cell_Å": ["0.0000 0.0000 2.8701", "4.4116 0.0000 0.0000", "0.0000 4.4116 0.0000"], "supercell_matrix": [[3, 0, 2], [-3, 2, 0], [-3, 0, 2]], "nearest_image_Å": 12.3, "means_over_directions_in_r²SCAN": {"optical_permittivity": 4.02, "static_permittivity": 13.1, "mean_longitudinal_optical_phonon_meV": 91}, "masses_of_one_band_and_valley_in_HSE06": {"electron": {"density_of_states": 0.27, "harmonic_mean": 0.27}, "hole": {"density_of_states": 1.3, "harmonic_mean": 1.3}}}, "run_times": ["HSE06 relaxation and search for lower electronic states in our DFT code, 3 runs (144 atoms): 27 to 33 s each on one H100.", "HSE06 in our DFT code: both charges' relaxations, the points of both curves, and the searches for lower electronic states (144 atoms): 207 s on one H100.", "HSE06 relaxation of the perfect supercell, and band edges in the primitive cell, in our DFT code (144 atoms): 15 s on one H100.", "HSE06 electron–phonon couplings with the band edges in our DFT code (144 atoms): 155 s on one H100.", "DD-r²SCAN in our DFT code: both charges' relaxations, the points of both curves, and the searches for lower electronic states (144 atoms): 232 s on one H100.", "DD-r²SCAN relaxation of the perfect supercell, and band edges in the primitive cell, in our DFT code (144 atoms): 16 s on one H100.", "HISS in our DFT code: both charges' relaxations, the points of both curves, and the searches for lower electronic states (144 atoms): 235 s on one H100.", "HISS relaxation of the perfect supercell, and band edges in the primitive cell, in our DFT code (144 atoms): 26 s on one H100.", "r²SCAN in our DFT code: both charges' relaxations, the points of both curves, and the searches for lower electronic states (144 atoms): 751 s on 32 vCPUs (AMD EPYC 9755).", "r²SCAN relaxation of the perfect supercell, and band edges in the primitive cell, in our DFT code (144 atoms): 33 s on 32 vCPUs (Intel Xeon)."]}